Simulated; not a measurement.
{"formula": "NbFeSn2", "space_group": "I4mm", "property": "relaxed structure and formation energy", "method": {"name": "r²SCAN", "program": "dft", "known_error": "On magnetic metals in our tests, it missed measured formation enthalpies by 0.08 eV per atom and volumes by 2% on average. Its competing phases and elements may have used any of our builds. Put on one zero, their energies agreed within 0.13 meV per atom in nine of ten, but about one magnetic run in fifty ended in another state."}, "notes": ["A learned potential took the relaxation's first steps, and DFT finished it. No distortion of lower symmetry was looked for, except any that an order of spins or orbitals brings, so the crystal may be unstable against one.", "The values with spin–orbit coupling rest on a further run, with no atom moved and the spins started along c. All the others leave it out.", "The hull is built from a list of measured and predicted phases of these elements, in the same method. Most of those were relaxed by a learned potential and then loosely by DFT, which in a few left the potential's cell as it was.", "In our tests the cohesive energies of 22 transition metals missed by 0.4 eV per atom on average, and a compound carries its elements' errors in proportion.", "The states at the Fermi level are averaged over about 0.1 eV.", "A label such as Sn1 counts that element's sites, in the structure's order.", "The formation energy is relative to bcc Nb, ferromagnetic bcc Fe and grey Sn.", "Our list of phases has no other structure of this formula, so none was compared.", "r²SCAN puts the magnetic metals Cr, Fe and Co too low in energy beside many of their compounds, so one that has been made can seem unstable, most of all where that element is among its competing phases. In our tests, the formation energies of CoSb, Co₂P, Zr₂Co, HfCo₂, FeGe, FeSi and Cr₃Si lay about 0.1 to 0.2 eV per atom above measured ones, but those of Pt's alloys with Cr or Fe (CrPt₃, FePt, FePt₃ and Fe₃Pt) lay about as far below. r²SCAN puts grey tin, the reference for Sn, about 0.1 eV per atom too far below white tin, the metal (against the real difference in Mehl et al., arXiv:2010.07168). So a metal's formation energy can be about 0.1 eV too high for each Sn atom, as our fit to measured intermetallics also finds, with a wide scatter. That changes its energy above the hull only where elemental Sn is a competing phase.", "A non-collinear magnetic order, of which none was calculated, may be lower.", "r²SCAN can give a metal moments that are too large, or that the real one lacks, and can choose the wrong order."], "caution": "Some of these results are doubtful; see the notes after them.", "values": {"formation_energy_eV_per_atom": 0.041, "energy_above_hull_meV_per_atom": 126, "cohesive_energy_eV_per_atom": 4.36, "band_gap_eV": 0.0, "states_at_fermi_level_per_eV_per_atom": 0.55, "unenhanced_sommerfeld_coefficient_mJ_per_K2_per_mol_of_atoms": 1.29, "density_g_per_cm3": 8.12, "volume_Å3_per_atom": 19.75, "magnetic_order": "antiferromagnetic", "kind_of_order_is_decided_in_this_method": true, "net_moment_μB_per_formula_unit": 0.0, "formation_energy_with_spin_orbit_eV_per_atom": 0.042, "band_gap_with_spin_orbit_eV": 0.0, "states_at_fermi_level_with_spin_orbit_per_eV_per_atom": 0.54, "dimensions_of_bonding": 3, "is_polar": true, "nearest_neighbours_Å": {"Nb–Fe": 2.67, "Fe–Sn": 2.73, "Sn–Sn": 2.91}, "neighbours": {"Nb": "4 Fe at 2.67 Å, 5 Sn (4 at 2.98 and 1 at 3.05 Å) and 4 Nb at 3.16 Å", "Fe": "4 Nb at 2.67 Å, 4 Sn at 2.73 Å and 4 Fe at 3.16 Å", "Sn1": "5 Sn (1 at 2.91 and 4 at 3.16 Å) and 4 Nb at 2.98 Å", "Sn2": "4 Fe at 2.73 Å, 5 Sn (1 at 2.91 and 4 at 3.16 Å) and 1 Nb at 3.05 Å"}, "lowest_mixture_of_other_formulas": [{"formula": "NbSn2", "space_group": "Fddd", "share_of_atoms": 0.75, "formation_energy_eV_per_atom": -0.114, "structure_is_from": "the Materials Project"}, {"formula": "Fe", "share_of_atoms": 0.25}], "energy_above_that_mixture_meV_per_atom": 126}, "structure": {"cell": {"a": 3.156, "c": 15.864}, "sites": [["Nb", "2a", 0, 0, 0], ["Fe", "2a", 0, 0, 0.4074], ["Sn", "2a", 0, 0, 0.6248], ["Sn", "2a", 0, 0, 0.808]], "relaxed_in": "r²SCAN", "before_relaxation": {"source": "a calculated one from the Alexandria database", "space_group": "I4mm", "cell": {"a": 3.154, "c": 15.912}, "sites": [["Nb", "2a", 0, 0, 0], ["Fe", "2a", 0, 0, 0.4111], ["Sn", "2a", 0, 0, 0.6263], ["Sn", "2a", 0, 0, 0.8102]]}}, "notes_on_the_results": {"notes": ["In its magnetic order, a distortion strains the crystal by up to 1.2%, which is averaged out in the structure that is given."]}, "run_times": {"relaxation_and_ground_state": ["The learned potential PET-OMat, first guess at the structure, which DFT may not use (4 atoms): 8 s on 4 vCPUs (AMD EPYC).", "r²SCAN single point, 3 runs (4 atoms, spin-polarised): from 16 s (100 k-points) to 47 s (576 k-points, light settings) on 4 vCPUs (Intel Xeon), summing to 90 s.", "r²SCAN relaxation (4 atoms, 576 k-points, spin-polarised, 6 steps): 23 s on 4 vCPUs (AMD EPYC).", "r²SCAN relaxation, 2 runs (spin-polarised): 20 s (8 atoms, 240 k-points, 6 steps) and 21 s (4 atoms, 2,700 k-points, 5 steps) on 16 vCPUs (AMD EPYC).", "r²SCAN single point, 6 runs (light settings): from 8 s (4 atoms, 576 k-points) to 25 s (8 atoms, 288 k-points, spin-polarised) on 4 vCPUs, summing to 91 s.", "r²SCAN single point, 7 runs (spin-polarised): from 10 s (8 atoms, 288 k-points, light settings) to 50 s (16 atoms, 144 k-points, light settings) on 16 vCPUs, summing to 2.5 min.", "r²SCAN single point with band energies (8 atoms, 576 k-points, bands at 463 k-points, spin-polarised): 66 s on 16 vCPUs (Intel Xeon).", "r²SCAN single point with density of states (8 atoms, 135 k-points, 1,080-point k-mesh for the density of states, spin-polarised): 15 s on 16 vCPUs (AMD EPYC).", "r²SCAN+SOC single point with density of states (8 atoms, 135 k-points, 1,080-point k-mesh for the density of states): 43 s on 16 vCPUs (AMD EPYC).", "Together these used 98 vCPU-minutes."]}}